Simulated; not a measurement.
{"formula": "HfB12", "space_group": "Fm-3m", "property": "dilute substitutional solute", "of": {"solute": "Cr"}, "method": {"name": "r²SCAN supercell, relaxed in a fixed cell and corrected for its strain", "program": "dft", "known_error": "In pure non-magnetic metals, plain r²SCAN missed 22 measured heats of solution by 0.13 eV on average and up to 0.5, 32 changes of volume by 0.6 Å³ and up to 3.8, with transition metals' the worst, and 18 bindings with a vacancy by 0.07 eV and up to 0.2, and all three heats at saturation were 0.3 to 0.7 eV too high; no compound was checked."}, "notes": ["One atom of Cr took the place of one of Hf or B in a supercell of 104 atoms that repeats every 10.4 Å, and the atoms were relaxed in the fixed cell. Each of two unlike sites was calculated.", "The values leave out spin–orbit coupling."], "caution": "Some of these results are doubtful; see the notes after them.", "values": {"replaces": "Hf", "heat_of_solution_from_its_element_eV": 0.03, "chemical_potential_of_the_replaced_atom_for_that_heat_from_its_element_eV": -3.21, "heat_of_solution_at_saturation_eV": 1.39, "change_of_volume_Å3_per_solute_atom": -1.0, "solute_moment_μB": 2.7}, "structure": {"cell": {"a": 7.373}, "sites": [["Hf", "4a", 0, 0, 0], ["B", "48i", 0.5, 0.1698, 0.1698]], "relaxed_in": "r²SCAN", "starting_structure": "a calculated one from the Materials Project"}, "ground_state": {"method": "r²SCAN", "program": "dft", "energy_above_hull_meV_per_atom": 52, "magnetic_order": "none"}, "notes_on_the_results": {"notes": ["Its heat of solution on Hf is 0.03 eV, counted from antiferromagnetic bcc Cr (space group Im-3m). By these energies the host lies above a mixture of other phases, and so can't grow in equilibrium. The conditions that those would set stand in for its growth, with a chemical potential, counted from the element at 0 K, of −3.21 eV for Hf. The heat would be 1.88 eV on B. At saturation the heat on Hf is 1.39 eV, with chemical potentials, counted from the elements at 0 K, of −1.36 eV for Cr and −3.21 eV for Hf, in equilibrium with elemental B, solid HfB₂ from the Materials Project and solid CrB₄ from the Materials Project. The higher the heat at saturation, the less dissolves. The host lies 52 meV per atom above its competing phases of other formulas, and is taken as level with them for the chemical potentials, which is a convention: setting them by the host and some of those phases could move a heat by many times that much. r²SCAN puts the magnetic metal Cr too low in energy beside many of its compounds, so a heat that is counted from it may be some tenths of an eV too high, above all where the solute loses its moment.", "With the Cr on Hf, relaxing moves the nearest atoms: 24 B by between 0.32 Å inwards and 0.25 Å outwards. The Cr ends 0.64 Å off the site, and as nearest neighbours has 12 B at 2.17 to 2.58 Å. By the cell's stress and the host's bulk modulus, each atom of Cr would shrink the crystal by 1.0 Å³, or 12% of a mean atom's volume. Relaxed again without the solute, the supercell stays 0.13 eV above the undistorted crystal, so the solute is set against the undistorted one, with only 0.05 eV taken off for that. The Cr has a moment of 2.71 μB. A real solute's may fluctuate or be screened, which this calculation can't show, and its size and heat depend on it. The cell has a net moment of 3.50 μB, along the solute's.", "With the Cr on B, a check fails. It seems to shift the Fermi level of so small a supercell, which can make its energy far too high. That bears only on a much dearer site's figure.", "No site between the atoms was calculated. Each cell was relaxed again after the Cr had been pushed 0.3 Å off its place, so that no symmetry could hold it. That lowered the cell's energy by 0.80 eV for the lone Cr on Hf and 1.48 eV for the lone Cr on B, and the results above are for those forms. A lower form may still have been missed. Zero-point motion and the entropy of vibrations are left out."]}, "run_times": {"this_property": ["Choice of a supercell: 3 s on 16 vCPUs (AMD EPYC).", "r²SCAN single point (13 atoms, 12×12×12 k-mesh): 10 s on 4 vCPUs (AMD EPYC).", "r²SCAN single point, 2 runs (13 atoms, 12×12×12 k-mesh): 10 to 11 s each on 4 vCPUs (AMD EPYC).", "r²SCAN single point, 11 runs (104 atoms): from 21 s (3×3×3 k-mesh, spin-polarised) to 11 min (6×6×6 k-mesh, spin-polarised) on 16 vCPUs (AMD EPYC), summing to 41 min.", "r²SCAN relaxation in a fixed cell, 12 runs (104 atoms, 3×3×3 k-mesh): from 14 s (4 steps) to 4.4 min (spin-polarised, 10 steps) on 16 vCPUs (AMD EPYC), summing to 22 min.", "Together these used 17 vCPU-hours.", "Its runs, timed or not, include those on the perfect crystal, but not any shared ones behind its elements' energies and its competing phases."]}}